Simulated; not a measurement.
{"material": "amorphous Al₅₅Si₄₅ oxynitride with 29% N", "nominal_atomic_percent": {"Al": 21.94, "N": 17.43, "O": 42.67, "Si": 17.95}, "how_its_cells_were_made": "The learned potential PET-MAD-S 1.6 cooled 6 melts of about 99 atoms (starting temperature 3600 to 4200 K) at 80 to 92 K/ps, with its pressure corrected to DFT's, to 45% of their starting temperature, and then to 300 K in a few ps. VASP, in r²SCAN+rVV10 without spin, then relaxed each glass's atoms and volume at 0 K. Springs kept the hot anions from pairing. So fast a quench leaves more disorder than a real glass has, and the composition may really crystallise or unmix.", "cell": "Number 3 of 6. One cell's values scatter about the glass's.", "atoms_in_the_cell": {"Al": 23, "N": 17, "O": 43, "Si": 17}, "structure": {"method": "A learned potential's quench, last relaxed in r²SCAN+rVV10 by our DFT code.", "cubic_cell_side_angstrom": 10.39, "positions_angstrom": {"Al": [[0.01, 3.58, 6.99], [6.32, 4.96, 2.29], [1.67, 5.77, 8.71], [1.83, 6.95, 0.66], [1.35, 7.26, 6.0], [7.93, 3.18, 0.2], [1.21, 4.48, 2.37], [9.77, 5.97, 0.23], [6.42, 4.3, 7.93], [8.05, 7.58, 1.62], [6.84, 1.33, 9.0], [7.8, 0.39, 1.63], [2.02, 7.29, 3.5], [3.77, 4.46, 3.07], [9.24, 8.12, 4.52], [2.62, 2.36, 0.64], [7.02, 5.94, 5.92], [4.1, 7.51, 8.71], [3.53, 5.97, 6.06], [4.64, 8.29, 5.62], [8.76, 3.08, 3.12], [6.56, 7.82, 3.67], [3.85, 2.44, 8.39]], "N": [[5.8, 1.45, 5.04], [6.61, 6.68, 2.29], [5.78, 7.92, 9.39], [0.84, 2.06, 0.08], [0.37, 6.85, 4.48], [0.45, 8.46, 6.97], [3.76, 3.3, 9.97], [3.18, 6.21, 9.8], [10.1, 4.28, 3.37], [6.18, 4.27, 6.18], [0.02, 9.62, 4.42], [4.6, 9.84, 6.67], [2.26, 8.27, 1.93], [2.65, 3.09, 2.38], [3.71, 0.37, 3.03], [3.0, 7.53, 5.08], [0.5, 7.03, 9.45]], "O": [[0.96, 4.16, 8.56], [3.27, 2.11, 4.85], [9.38, 4.12, 10.27], [8.12, 8.61, 3.21], [5.49, 9.21, 4.13], [1.18, 2.99, 5.92], [9.59, 2.57, 8.18], [8.3, 6.26, 4.69], [5.44, 1.89, 7.75], [7.04, 3.14, 9.1], [8.01, 1.41, 0.15], [9.67, 4.87, 6.15], [8.0, 6.46, 10.23], [1.03, 5.27, 0.79], [7.81, 3.14, 4.5], [10.37, 10.15, 1.56], [9.68, 7.02, 1.61], [1.99, 0.04, 6.31], [2.97, 0.99, 8.44], [8.97, 1.27, 2.81], [7.55, 3.71, 1.81], [5.47, 3.96, 3.6], [3.27, 4.62, 4.91], [7.28, 5.99, 7.76], [7.18, 0.33, 7.4], [9.63, 0.35, 6.71], [1.11, 1.34, 3.38], [1.98, 5.95, 6.99], [8.79, 8.88, 8.5], [6.34, 0.78, 2.46], [4.69, 4.89, 1.47], [2.92, 8.75, 8.41], [2.49, 0.39, 0.79], [0.58, 9.79, 9.45], [8.12, 8.66, 5.89], [5.65, 5.24, 9.38], [5.91, 7.06, 5.15], [7.39, 9.18, 0.84], [4.54, 6.84, 7.16], [2.47, 5.7, 2.81], [5.75, 0.27, 9.79], [3.46, 3.59, 7.16], [4.66, 9.11, 1.11]], "Si": [[6.27, 3.17, 4.9], [9.77, 5.43, 4.61], [5.36, 0.4, 3.66], [0.04, 3.11, 9.45], [3.28, 9.61, 1.78], [2.67, 1.68, 3.42], [8.45, 9.67, 7.09], [0.49, 9.92, 6.04], [3.1, 10.09, 7.5], [0.03, 8.47, 8.62], [5.68, 0.73, 6.58], [6.77, 6.6, 9.21], [2.72, 3.3, 5.78], [0.85, 0.36, 0.29], [4.22, 4.89, 10.28], [5.9, 9.22, 0.07], [10.32, 0.29, 3.14]]}}, "density": {"method": "The volume that VASP's r²SCAN+rVV10 gave after the learned potential's quench.", "known_error": "It was 4% from the measured density (root mean square) in 45 oxide glasses and dense films.", "g_per_cm3": 3.0}, "thermal_conductivity": {"method": "Calculated by the harmonic theory of Allen and Feldman, in r²SCAN+rVV10 without spin, by our plane-wave PAW DFT code. That relaxed the cell's atoms again at its volume, to 0.003 eV/Å, and found its force constants by perturbation theory, at 500 eV and Γ. They were interpolated to 4×4×4 wavevectors, with the long-ranged forces of the Born charges. A mode's diffusivity sums its couplings to the others by the heat flux, and we gave that sum's delta function a Gaussian's standard deviation of 1.6 meV, which is four spacings of the lower half of the modes. The modes have Bose–Einstein statistics, and the structure is frozen at every temperature. Anharmonicity, the long free paths of sound waves, any electrons' heat and a film's interfaces are left out.", "known_error": "It usually reads low, and it failed its check on films. For about 55 bulk oxide glasses at room temperature, it gave a median 0.8 of the measured value, and 0.65 to 1.1 for eight in ten. About a quarter of those were measured as diffusivities, which we multiplied by our own heat capacities. For 19 oxide and nitride films the median was 0.8 too, but that range was 0.5 to 1.6, and it predicted the changes between one laboratory's films no better than assuming none. In–Zn and In–Ga–Zn oxides read 0.45 to 0.75, and no oxide of Hf or Zr could be checked. Other temperatures are nearly unchecked, and the cold values can be much lower still, as Si₃N₄'s was at 100 K.", "cautions": ["Some of these results are doubtful; see the notes after them."], "at_300_k_w_per_m_k": 1.32, "along_x_y_and_z_at_300_k_w_per_m_k": [1.28, 1.31, 1.39], "by_temperature_w_per_m_k": {"100 K": 0.516, "150 K": 0.811, "200 K": 1.03, "250 K": 1.2, "300 K": 1.32, "400 K": 1.49, "500 K": 1.58, "600 K": 1.64}, "notes_on_the_results": {"cautions": ["In this cell, halving or doubling the Gaussian changes the value at 100 K by 12%."]}}, "dielectric_response": {"method": "Perturbation theory in r²SCAN+rVV10 by our DFT code, on a shifted 2×2×2 mesh, with the ions' part from the harmonic modes at Γ. One soft mode can dominate that part in a cell.", "known_error": "These weren't themselves checked against measurements. In 356 oxide cells both constants were a median 2% above those of a method in VASP, whose static constant erred by about 25% against measured oxides. That one was 1.6 to 1.8 times too high for five of nine films with much La or Zr, and only 0.4 to 0.6 of the four highest measured constants, those of Nb₂O₅, SrTa₂O₆, LaLuO₃ and a bismuth borate.", "electronic_dielectric_constant": 3.08, "static_dielectric_constant": 7.65, "mean_born_charges_e": {"Al": 2.75, "N": -2.19, "O": -1.89, "Si": 3.25}}, "run_times": ["r²SCAN+rVV10 relaxation, perturbation theory with a field and Allen–Feldman sums in our DFT code (100 atoms): 327 s on 16 vCPUs (AMD EPYC)."]}